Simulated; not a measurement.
{"formula": "S", "space_group": "R-3", "property": "sound speeds, the Debye temperature, and rough estimates of the thermal conductivity", "method": {"name": "Christoffel's equation for sound, starting from the crystal as relaxed in r²SCAN+D4", "program": "dft", "run_in": "r²SCAN+D4", "by_quantity": ["Debye temperature, longitudinal speed of sound, transverse speed of sound: r²SCAN+D4, from the elastic constants"], "in_general": "The elastic constants, from strained cells in the ground state's own method, give the speeds and the Debye temperature. Cahill's model gives the conductivity of a glass, and Slack's formula a rough one for the crystal, with no scattering calculated and the anharmonicity guessed from Poisson's ratio. In our test on 51 measured crystals, with r²SCAN's elastic constants, Slack's was typically off by a factor of 2.6, either way. The ground state's own program gives the stresses. Our own scripts fit the elastic constants to them, and apply the published formulas.", "caveats": ["Its strongest bonds join up in one direction at most, so the forces between its chains, molecules, ions or lone atoms set most of its speeds. Vibrations, which are left out, would soften those forces. Cahill's model counts every atom, and so can be too high for a crystal of stiff molecules."]}, "notes": ["Its strongest bonds join up in one direction at most, so the forces between its chains, molecules, ions or lone atoms set most of its speeds. Vibrations, which are left out, would soften those forces. Cahill's model counts every atom, and so can be too high for a crystal of stiff molecules."], "structure": {"cell": {"a": 10.761, "c": 4.232}, "sites": [["S", "18f", 0.0424, 0.1909, 0.1046]], "relaxed_in": "r²SCAN+D4", "starting_structure": "a measured one from the Crystallography Open Database"}, "values": {"longitudinal_sound_speed_of_a_polycrystal_in_km/s": 3.19, "shear_sound_speed_of_a_polycrystal_in_km/s": 1.9, "Debye_mean_of_the_sound_speeds_in_km/s": 2.03, "highest_sound_speed_in_any_direction_in_km/s": 3.85, "lowest_sound_speed_in_any_direction_in_km/s": 1.47, "acoustic_impedance_of_a_polycrystal_in_MRayl": 7.2, "Debye_temperature_from_the_elastic_constants_in_K": 211, "least_lattice_thermal_conductivity_at_300_K_by_Cahill's_model_in_W/(m_K)": 0.46, "lattice_thermal_conductivity_at_300_K_by_Slack's_formula_in_W/(m_K)": 1.5}, "notes_on_the_results": {"notes": ["Sound, from the elastic constants by the DFT code's r²SCAN+D4: in a polycrystal 3.19 km/s lengthwise and 1.90 in shear, from a bulk modulus of 12.0 GPa, a shear modulus of 8.2 GPa and a density of 2.26 g/cm³. Its acoustic impedance is 7.2 MRayl.", "The three waves' speeds in km/s are 3.73, 2.41 and 1.59 along a; 2.59, 1.80 and 1.80 along c. Over all directions they range from 1.47 to 3.85.", "Debye temperature: 211 K, from a mean speed of 2.03 km/s, which is over the single crystal's directions and weights the slowest waves most.", "Cahill's model gives 0.46 W/(m K) at 300 K for the conductivity that its lattice would have as a glass, which is roughly the least that it could have.", "Slack's formula gives 1.5 W/(m K) at 300 K, for 6 atoms in the primitive cell and a Grüneisen parameter of 1.38, which is only guessed from Poisson's ratio, 0.22. No scattering of phonons was calculated.", "A scan of these strained cells with the program dftd4 found no sharp step in D4."]}, "run_times": {"this_calculation": ["r²SCAN+D4 relaxation in a fixed cell for the elastic constants, 4 runs (6 atoms, 135 k-points): from 5 s (5 steps) to 9 s (6 steps) on 16 vCPUs, summing to 28 s.", "r²SCAN+D4 relaxation in a fixed cell for the elastic constants (6 atoms, 135 k-points, 1 step): 5 s on 4 vCPUs (Intel Xeon).", "dftd4, D4 dispersion coefficients under strain (6 atoms): 2 s on 4 vCPUs (Intel Xeon).", "Together these used 7.9 vCPU-minutes."]}}